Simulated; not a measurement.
{"material": "amorphous Al₄₇Hf₂₀Zr₁₉Si₁₄ oxide", "nominal_atomic_percent": {"Al": 17.0, "Hf": 7.23, "O": 63.83, "Si": 5.06, "Zr": 6.87}, "how_its_cells_were_made": "The learned potential PET-MAD-S 1.6 cooled 6 melts of about 100 atoms (starting temperature 3100 to 3500 K) at 67 to 77 K/ps, with its pressure corrected to DFT's, to 45% of their starting temperature, and then to 300 K in a few ps. VASP, in r²SCAN+rVV10 without spin, then relaxed each glass's atoms and volume at 0 K. Springs kept the hot anions from pairing. So fast a quench leaves more disorder than a real glass has, and the composition may really crystallise or unmix.", "cells": 6, "density": {"method": "The volume that VASP's r²SCAN+rVV10 gave after the learned potential's quench.", "known_error": "It was 4% from the measured density (root mean square) in 45 oxide glasses and dense films.", "g_per_cm3": 5.03}, "thermal_conductivity": {"method": "Calculated by the harmonic theory of Allen and Feldman, in r²SCAN+rVV10 without spin, by our plane-wave PAW DFT code. That relaxed each cell's atoms again at its volume, to 0.003 eV/Å, and found its force constants by perturbation theory, at 500 eV and Γ. They were interpolated to 4×4×4 wavevectors, with the long-ranged forces of the Born charges. A mode's diffusivity sums its couplings to the others by the heat flux, and we gave that sum's delta function a Gaussian's standard deviation of 1.3 to 1.4 meV, which is four spacings of the lower half of the modes. The modes have Bose–Einstein statistics, and the structure is frozen at every temperature. Anharmonicity, the long free paths of sound waves, any electrons' heat and a film's interfaces are left out.", "known_error": "It usually reads low, and it failed its check on films. For about 55 bulk oxide glasses at room temperature, it gave a median 0.8 of the measured value, and 0.65 to 1.1 for eight in ten. About a quarter of those were measured as diffusivities, which we multiplied by our own heat capacities. For 19 oxide and nitride films the median was 0.8 too, but that range was 0.5 to 1.6, and it predicted the changes between one laboratory's films no better than assuming none. In–Zn and In–Ga–Zn oxides read 0.45 to 0.75, and no oxide of Hf or Zr could be checked. Other temperatures are nearly unchecked, and the cold values can be much lower still, as Si₃N₄'s was at 100 K.", "numerical_tests": "In tests on three to fourteen oxide cells each, other k-points, a higher cutoff or HSE06 moved the value at 300 K by under 2%. Twice the atoms moved Al₂O₃'s by 2%, and SiO₂'s by −1 ± 8%. VASP's force constants, with our own sum, agreed within 3% in two cells.", "at_300_k_w_per_m_k": 0.929, "its_standard_error_over_the_cells": 0.02, "by_cell_at_300_k_w_per_m_k": {"1": 0.994, "2": 0.904, "3": 0.922, "4": 0.912, "5": 0.875, "6": 0.965}, "thermal_diffusivity_at_300_k_mm2_per_s": 0.383, "by_temperature_w_per_m_k": {"100 K": 0.393, "150 K": 0.587, "200 K": 0.736, "250 K": 0.847, "300 K": 0.929, "400 K": 1.03, "500 K": 1.09, "600 K": 1.13}}, "minimum_thermal_conductivity": {"method": "Cahill and Pohl's formula, for comparison, with the speeds of sound from Voigt's averages of VASP's r²SCAN+rVV10 elastic constants. For those a learned potential proposed how the ions follow a strain.", "known_error": "For about 75 oxides and nitrides, the value at 300 K was a median 1.0 times the measured one, and 0.7 to 1.6 for eight in ten. Such cells' Young's moduli average about a fifth under the measured ones, so the speeds are probably a tenth low.", "longitudinal_and_transverse_speeds_km_per_s": [6.07, 3.28], "at_300_k_w_per_m_k": 1.2, "at_high_temperature_w_per_m_k": 1.4}, "thermodynamics": {"method": "Our harmonic sums over the same r²SCAN+rVV10 modes of our DFT code, at constant volume.", "known_error": "They weren't checked against measurements. They leave out anharmonicity, expansion, the glass transition and the configurational entropy.", "heat_capacity_j_per_g_k": {"100 K": 0.165, "150 K": 0.269, "200 K": 0.357, "250 K": 0.427, "300 K": 0.481, "400 K": 0.555, "500 K": 0.6, "600 K": 0.628}, "vibrational_entropy_at_300_k_j_per_k_and_mole_of_atoms": 15.8, "zero_point_energy_mev_per_atom": 83.4}, "vibrations": {"method": "Our sums over the same harmonic r²SCAN+rVV10 modes and Allen–Feldman diffusivities of our DFT code, with the cells pooled. A participation ratio is 1 where all atoms share a mode's energy equally.", "known_error": "They weren't checked against measurements. In four cells of various glasses, VASP's wavenumbers agreed within about 5 cm⁻¹ (root mean square). So small a cell describes the lowest band poorly, and overstates a localised mode's participation ratio.", "columns": ["per cent of the modes", "their mean diffusivity in mm²/s", "per cent of the conductivity at 300 K", "their mean participation ratio at Γ", "per cent of the infrared intensity at Γ, by the Born charges of every cell"], "by_wavenumber_per_cm": {"0 to 100": [5.2, 0.696, 13.7, 0.16, 0.6], "100 to 200": [13.5, 0.446, 22.0, 0.31, 3.6], "200 to 300": [14.8, 0.399, 20.1, 0.44, 7.2], "300 to 400": [14.5, 0.368, 16.2, 0.43, 13.7], "400 to 500": [13.4, 0.33, 11.7, 0.4, 17.3], "500 to 600": [11.4, 0.299, 7.6, 0.36, 17.4], "600 to 700": [8.7, 0.276, 4.3, 0.3, 12.3], "700 to 800": [7.3, 0.247, 2.6, 0.23, 10.5], "800 to 900": [5.3, 0.185, 1.1, 0.14, 6.7], "900 to 1000": [3.6, 0.158, 0.5, 0.09, 5.8], "1000 to 1100": [1.7, 0.097, 0.1, 0.04, 3.6], "1100 to 1200": [0.5, 0.071, 0.0, 0.03, 1.3]}}, "dielectric_response": {"method": "Perturbation theory in r²SCAN+rVV10 by our DFT code, on a shifted 2×2×2 mesh, with the ions' part from the harmonic modes at Γ. One soft mode can dominate that part in a cell, so these are medians over every cell.", "known_error": "These weren't themselves checked against measurements. In 356 oxide cells both constants were a median 2% above those of a method in VASP, whose static constant erred by about 25% against measured oxides. That one was 1.6 to 1.8 times too high for five of nine films with much La or Zr, and only 0.4 to 0.6 of the four highest measured constants, those of Nb₂O₅, SrTa₂O₆, LaLuO₃ and a bismuth borate.", "electronic_dielectric_constant": 3.47, "static_dielectric_constant": 12.8, "mean_born_charges_e": {"Al": 2.93, "Hf": 4.71, "O": -2.09, "Si": 3.35, "Zr": 4.79}}, "run_times": ["r²SCAN+rVV10 relaxation, perturbation theory with a field and Allen–Feldman sums in our DFT code, 6 runs (97 to 102 atoms): 397 to 541 s each on 16 vCPUs (AMD EPYC)."]}